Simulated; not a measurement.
{"formula": "C5H8LiNO4", "space_group": "P1", "property": "infrared spectrum", "method": {"name": "r²SCAN+rVV10, from the harmonic vibrations at Γ and the Born charges, with the response to a field in r²SCAN", "program": "dft", "known_error": "In our tests of r²SCAN on 200 measured infrared and Raman lines of 41 crystals, half of the frequencies were within 1.6% and nine in ten within 7%, soft ones worst, but no intensity was compared with a measurement."}, "notes": ["By symmetry, the optical modes are 111A, seen in both Raman and infrared spectra.", "Only a few kinds of bond are examined in naming a mode's motion, so it may also stretch others.", "The lines are at their harmonic, transverse frequencies. Stability away from Γ wasn't calculated. Intensities are areas, averaged over directions and for a mole of the formula as it's written. A relative one has the largest as 100. Only the main shares of the kinetic energy are given.", "Harmonic stretches of bonds to H lie several per cent above the real ones.", "The remaining notes are on the crystal's structure and ground state.", "The gap in r²SCAN+rVV10 is typically 20 to 30% too narrow, by our tests."], "caution": "Some of these results are doubtful; see the notes after them.", "structure": {"cell": {"a": 5.277, "b": 7.796, "c": 7.805, "alpha": 90.2, "beta": 106.76, "gamma": 95.83}, "sites": [["Li", "1a", 0.0015, 0.0018, -0.0043], ["Li", "1a", 0.2017, 0.5228, 0.4425], ["C", "1a", 0.1138, 0.8773, 0.3643], ["C", "1a", 0.181, 0.3556, 0.0857], ["C", "1a", 0.3327, 0.6692, 0.9114], ["C", "1a", 0.4161, 0.8572, 0.8875], ["C", "1a", 0.4639, 0.394, 0.0715], ["C", "1a", 0.5355, 0.587, 0.0595], ["C", "1a", 0.6825, 0.187, 0.5189], ["C", "1a", 0.7002, 0.3813, 0.5472], ["C", "1a", 0.8687, 0.9321, 0.4096], ["C", "1a", 0.9149, 0.1232, 0.4674], ["O", "1a", 0.0219, 0.2504, 0.971], ["O", "1a", 0.1254, 0.4325, 0.2078], ["O", "1a", 0.1667, 0.9427, 0.2313], ["O", "1a", 0.2351, 0.9592, 0.8536], ["O", "1a", 0.2493, 0.7747, 0.4682], ["O", "1a", 0.515, 0.44, 0.5948], ["O", "1a", 0.6535, 0.9041, 0.8979], ["O", "1a", 0.8899, 0.4762, 0.5181], ["N", "1a", 0.5006, 0.2954, 0.9189], ["N", "1a", 0.8088, 0.8225, 0.5521], ["H", "1a", 0.097, 0.1458, 0.5792], ["H", "1a", 0.1384, 0.6584, 0.9365], ["H", "1a", 0.3057, 0.6045, 0.7816], ["H", "1a", 0.3886, 0.1749, 0.8965], ["H", "1a", 0.4538, 0.3588, 0.7994], ["H", "1a", 0.495, 0.1498, 0.4143], ["H", "1a", 0.545, 0.646, 0.1887], ["H", "1a", 0.6015, 0.3501, 0.1925], ["H", "1a", 0.657, 0.1276, 0.6408], ["H", "1a", 0.6105, 0.8208, 0.5472], ["H", "1a", 0.7019, 0.2755, 0.9452], ["H", "1a", 0.734, 0.6094, 0.0418], ["H", "1a", 0.6957, 0.9113, 0.2912], ["H", "1a", 0.8421, 0.694, 0.5361], ["H", "1a", 0.9329, 0.8665, 0.676], ["H", "1a", 0.9511, 0.1958, 0.3558]], "relaxed_in": "r²SCAN+rVV10", "starting_structure": "a measured one from the Crystallography Open Database"}, "values": {"infrared_active_lines": 111, "strongest_line_cm-1": 2949, "its_intensity_km_per_mol": 1145, "total_intensity_km_per_mol": 9532, "highest_polar_longitudinal_frequency_cm-1": 3240, "lines": [{"frequency_cm-1": 57, "symmetry": "A", "relative_intensity": 0, "raman_active": true, "kinetic_energy": "O 48%, C 37%", "motion": "shifts C₅H₈O₄N groups"}, {"frequency_cm-1": 74, "symmetry": "A", "relative_intensity": 0, "raman_active": true, "kinetic_energy": "O 54%, C 33%", "motion": "shifts C₅H₈O₄N groups"}, {"frequency_cm-1": 80, "symmetry": "A", "relative_intensity": 0, "raman_active": true, "kinetic_energy": "O 62%, C 22%", "motion": "bends C₅H₈O₄N groups"}, {"frequency_cm-1": 91, "symmetry": "A", "relative_intensity": 0, "raman_active": true, "kinetic_energy": "O 67%, C 21%", "motion": "turns C₅H₈O₄N groups"}, {"frequency_cm-1": 99, "symmetry": "A", "relative_intensity": 0, "raman_active": true, "kinetic_energy": "O 50%, C 28%"}, {"frequency_cm-1": 105, "symmetry": "A", "relative_intensity": 0, "raman_active": true, "kinetic_energy": "O 59%, C 18%"}, {"frequency_cm-1": 112, "symmetry": "A", "relative_intensity": 0, "raman_active": true, "kinetic_energy": "C 49%, O 28%, H 20%", "motion": "bends C₅H₈O₄N groups"}, {"frequency_cm-1": 129, "symmetry": "A", "relative_intensity": 1, "raman_active": true, "kinetic_energy": "O 66%, C 19%"}, {"frequency_cm-1": 138, "symmetry": "A", "relative_intensity": 2, "raman_active": true, "kinetic_energy": "O 43%, C 37%", "motion": "bends C₅H₈O₄N groups"}, {"frequency_cm-1": 152, "symmetry": "A", "relative_intensity": 0, "raman_active": true, "kinetic_energy": "O 51%, C 21%"}, {"frequency_cm-1": 155, "symmetry": "A", "relative_intensity": 0, "raman_active": true, "kinetic_energy": "O 62%, C 25%", "motion": "bends C₅H₈O₄N groups"}, {"frequency_cm-1": 163, "symmetry": "A", "relative_intensity": 4, "raman_active": true, "kinetic_energy": "O 49%, N 17%, C 17%"}, {"frequency_cm-1": 171, "symmetry": "A", "relative_intensity": 0, "raman_active": true, "kinetic_energy": "O 50%, C 24%"}, {"frequency_cm-1": 177, "symmetry": "A", "relative_intensity": 0, "raman_active": true, "kinetic_energy": "O 36%, C 30%, H 20%", "motion": "bends C₅H₈O₄N groups"}, {"frequency_cm-1": 190, "symmetry": "A", "relative_intensity": 0, "raman_active": true, "kinetic_energy": "O 57%, C 22%", "motion": "bends C₅H₈O₄N groups"}, {"frequency_cm-1": 198, "symmetry": "A", "relative_intensity": 0, "raman_active": true, "kinetic_energy": "O 66%, C 21%", "motion": "bends C₅H₈O₄N groups"}, {"frequency_cm-1": 199, "symmetry": "A", "relative_intensity": 0, "raman_active": true, "kinetic_energy": "O 57%, C 21%", "motion": "bends C₅H₈O₄N groups"}, {"frequency_cm-1": 211, "symmetry": "A", "relative_intensity": 1, "raman_active": true, "kinetic_energy": "O 57%, C 29%", "motion": "bends C₅H₈O₄N groups"}, {"frequency_cm-1": 243, "symmetry": "A", "relative_intensity": 2, "raman_active": true, "kinetic_energy": "O 67%, C 23%", "motion": "bends C₅H₈O₄N groups"}, {"frequency_cm-1": 252, "symmetry": "A", "relative_intensity": 0, "raman_active": true, "kinetic_energy": "O 46%, C 26%", "motion": "bends C₅H₈O₄N groups"}, {"frequency_cm-1": 275, "symmetry": "A", "relative_intensity": 2, "raman_active": true, "kinetic_energy": "O 55%, C 21%", "motion": "bends C₅H₈O₄N groups"}, {"frequency_cm-1": 316, "symmetry": "A", "relative_intensity": 8, "raman_active": true, "kinetic_energy": "O 45%, C 24%, N 18%", "motion": "bends C₅H₈O₄N groups"}, {"frequency_cm-1": 339, "symmetry": "A", "relative_intensity": 3, "raman_active": true, "kinetic_energy": "O 33%, N 27%, C 23%", "motion": "bends C₅H₈O₄N groups"}, {"frequency_cm-1": 344, "symmetry": "A", "relative_intensity": 5, "raman_active": true, "kinetic_energy": "O 32%, N 22%, H 22%", "motion": "bends C₅H₈O₄N groups"}, {"frequency_cm-1": 391, "symmetry": "A", "relative_intensity": 7, "raman_active": true, "kinetic_energy": "Li 27%, N 24%, O 23%", "motion": "bends C₅H₈O₄N groups"}, {"frequency_cm-1": 402, "symmetry": "A", "relative_intensity": 12, "raman_active": true, "kinetic_energy": "Li 69%"}, {"frequency_cm-1": 422, "symmetry": "A", "relative_intensity": 5, "raman_active": true, "kinetic_energy": "Li 53%"}, {"frequency_cm-1": 430, "symmetry": "A", "relative_intensity": 2, "raman_active": true, "kinetic_energy": "C 23%, H 22%, N 20%", "motion": "bends C₅H₈O₄N groups"}, {"frequency_cm-1": 445, "symmetry": "A", "relative_intensity": 3, "raman_active": true, "kinetic_energy": "Li 41%, O 26%, C 18%"}, {"frequency_cm-1": 450, "symmetry": "A", "relative_intensity": 9, "raman_active": true, "kinetic_energy": "Li 63%, O 15%"}, {"frequency_cm-1": 462, "symmetry": "A", "relative_intensity": 8, "raman_active": true, "kinetic_energy": "Li 76%"}, {"frequency_cm-1": 468, "symmetry": "A", "relative_intensity": 3, "raman_active": true, "kinetic_energy": "Li 57%, O 18%"}, {"frequency_cm-1": 489, "symmetry": "A", "relative_intensity": 3, "raman_active": true, "kinetic_energy": "C 36%, H 26%, O 15%", "motion": "bends C₅H₈O₄N groups"}, {"frequency_cm-1": 495, "symmetry": "A", "relative_intensity": 2, "raman_active": true, "kinetic_energy": "H 58%, O 17%", "motion": "bends C₅H₈O₄N groups"}, {"frequency_cm-1": 519, "symmetry": "A", "relative_intensity": 5, "raman_active": true, "kinetic_energy": "H 47%, O 23%", "motion": "bends C₅H₈O₄N groups"}, {"frequency_cm-1": 534, "symmetry": "A", "relative_intensity": 10, "raman_active": true, "kinetic_energy": "O 36%, C 26%, Li 25%", "motion": "bends C₅H₈O₄N groups"}, {"frequency_cm-1": 538, "symmetry": "A", "relative_intensity": 4, "raman_active": true, "kinetic_energy": "H 37%, Li 29%, O 18%", "motion": "bends C₅H₈O₄N groups"}, {"frequency_cm-1": 544, "symmetry": "A", "relative_intensity": 5, "raman_active": true, "kinetic_energy": "O 32%, N 18%, H 18%", "motion": "bends C₅H₈O₄N groups"}, {"frequency_cm-1": 551, "symmetry": "A", "relative_intensity": 2, "raman_active": true, "kinetic_energy": "H 34%, O 23%, N 20%", "motion": "bends C₅H₈O₄N groups"}, {"frequency_cm-1": 593, "symmetry": "A", "relative_intensity": 0, "raman_active": true, "kinetic_energy": "H 45%, C 39%", "motion": "bends C₅H₈O₄N groups"}, {"frequency_cm-1": 620, "symmetry": "A", "relative_intensity": 1, "raman_active": true, "kinetic_energy": "C 47%, H 27%, O 25%", "motion": "bends C₅H₈O₄N groups"}, {"frequency_cm-1": 652, "symmetry": "A", "relative_intensity": 3, "raman_active": true, "kinetic_energy": "C 47%, O 37%", "motion": "bends C₅H₈O₄N groups"}, {"frequency_cm-1": 663, "symmetry": "A", "relative_intensity": 3, "raman_active": true, "kinetic_energy": "C 45%, O 43%", "motion": "bends C₅H₈O₄N groups"}, {"frequency_cm-1": 724, "symmetry": "A", "relative_intensity": 4, "raman_active": true, "kinetic_energy": "C 44%, O 35%, H 19%", "motion": "bends C₅H₈O₄N groups"}, {"frequency_cm-1": 731, "symmetry": "A", "relative_intensity": 0, "raman_active": true, "kinetic_energy": "C 39%, O 35%, H 24%", "motion": "bends C₅H₈O₄N groups"}, {"frequency_cm-1": 765, "symmetry": "A", "relative_intensity": 2, "raman_active": true, "kinetic_energy": "C 45%, H 38%", "motion": "bends C₅H₈O₄N groups"}, {"frequency_cm-1": 774, "symmetry": "A", "relative_intensity": 0, "raman_active": true, "kinetic_energy": "C 56%, H 23%, O 20%", "motion": "bends C₅H₈O₄N groups"}, {"frequency_cm-1": 807, "symmetry": "A", "relative_intensity": 0, "raman_active": true, "kinetic_energy": "H 44%, C 42%", "motion": "bends C₅H₈O₄N groups"}, {"frequency_cm-1": 826, "symmetry": "A", "relative_intensity": 2, "raman_active": true, "kinetic_energy": "C 58%, O 23%, H 19%", "motion": "bends C₅H₈O₄N groups"}, {"frequency_cm-1": 870, "symmetry": "A", "relative_intensity": 3, "raman_active": true, "kinetic_energy": "C 46%, O 28%, H 17%"}, {"frequency_cm-1": 886, "symmetry": "A", "relative_intensity": 1, "raman_active": true, "kinetic_energy": "C 46%, O 21%, H 20%"}, {"frequency_cm-1": 946, "symmetry": "A", "relative_intensity": 1, "raman_active": true, "kinetic_energy": "C 44%, O 37%", "motion": "stretches C–C"}, {"frequency_cm-1": 952, "symmetry": "A", "relative_intensity": 1, "raman_active": true, "kinetic_energy": "C 46%, O 27%, H 24%", "motion": "stretches C–C"}, {"frequency_cm-1": 957, "symmetry": "A", "relative_intensity": 0, "raman_active": true, "kinetic_energy": "C 44%, H 27%, O 21%"}, {"frequency_cm-1": 968, "symmetry": "A", "relative_intensity": 0, "raman_active": true, "kinetic_energy": "C 49%, O 31%, H 17%"}, {"frequency_cm-1": 1015, "symmetry": "A", "relative_intensity": 0, "raman_active": true, "kinetic_energy": "C 55%, H 36%", "motion": "bends C₅H₈O₄N groups"}, {"frequency_cm-1": 1023, "symmetry": "A", "relative_intensity": 2, "raman_active": true, "kinetic_energy": "H 55%, C 41%", "motion": "bends C₅H₈O₄N groups"}, {"frequency_cm-1": 1054, "symmetry": "A", "relative_intensity": 0, "raman_active": true, "kinetic_energy": "C 48%, H 46%", "motion": "bends C₅H₈O₄N groups"}, {"frequency_cm-1": 1080, "symmetry": "A", "relative_intensity": 0, "raman_active": true, "kinetic_energy": "C 68%, H 28%", "motion": "stretches C–C"}, {"frequency_cm-1": 1094, "symmetry": "A", "relative_intensity": 3, "raman_active": true, "kinetic_energy": "C 73%"}, {"frequency_cm-1": 1105, "symmetry": "A", "relative_intensity": 1, "raman_active": true, "kinetic_energy": "C 54%, H 36%"}, {"frequency_cm-1": 1147, "symmetry": "A", "relative_intensity": 4, "raman_active": true, "kinetic_energy": "H 75%, C 19%", "motion": "bends C₅H₈O₄N groups"}, {"frequency_cm-1": 1151, "symmetry": "A", "relative_intensity": 1, "raman_active": true, "kinetic_energy": "H 75%, C 18%", "motion": "bends C₅H₈O₄N groups"}, {"frequency_cm-1": 1167, "symmetry": "A", "relative_intensity": 2, "raman_active": true, "kinetic_energy": "H 81%", "motion": "bends C₅H₈O₄N groups"}, {"frequency_cm-1": 1168, "symmetry": "A", "relative_intensity": 3, "raman_active": true, "kinetic_energy": "H 80%", "motion": "bends C₅H₈O₄N groups"}, {"frequency_cm-1": 1213, "symmetry": "A", "relative_intensity": 0, "raman_active": true, "kinetic_energy": "H 67%, C 28%", "motion": "bends C₅H₈O₄N groups"}, {"frequency_cm-1": 1237, "symmetry": "A", "relative_intensity": 2, "raman_active": true, "kinetic_energy": "H 70%, C 23%", "motion": "bends C₅H₈O₄N groups"}, {"frequency_cm-1": 1265, "symmetry": "A", "relative_intensity": 0, "raman_active": true, "kinetic_energy": "H 67%, C 28%", "motion": "bends C₅H₈O₄N groups"}, {"frequency_cm-1": 1273, "symmetry": "A", "relative_intensity": 0, "raman_active": true, "kinetic_energy": "H 70%, C 25%", "motion": "bends C₅H₈O₄N groups"}, {"frequency_cm-1": 1302, "symmetry": "A", "relative_intensity": 2, "raman_active": true, "kinetic_energy": "H 66%, C 26%", "motion": "bends C₅H₈O₄N groups"}, {"frequency_cm-1": 1312, "symmetry": "A", "relative_intensity": 0, "raman_active": true, "kinetic_energy": "H 66%, C 27%", "motion": "bends C₅H₈O₄N groups"}, {"frequency_cm-1": 1324, "symmetry": "A", "relative_intensity": 6, "raman_active": true, "kinetic_energy": "H 70%, C 21%", "motion": "bends C₅H₈O₄N groups"}, {"frequency_cm-1": 1339, "symmetry": "A", "relative_intensity": 2, "raman_active": true, "kinetic_energy": "H 83%", "motion": "bends C₅H₈O₄N groups"}, {"frequency_cm-1": 1362, "symmetry": "A", "relative_intensity": 5, "raman_active": true, "kinetic_energy": "H 59%, C 34%", "motion": "bends C₅H₈O₄N groups"}, {"frequency_cm-1": 1374, "symmetry": "A", "relative_intensity": 1, "raman_active": true, "kinetic_energy": "H 66%, C 21%", "motion": "bends C₅H₈O₄N groups"}, {"frequency_cm-1": 1376, "symmetry": "A", "relative_intensity": 13, "raman_active": true, "kinetic_energy": "H 63%, C 26%", "motion": "bends C₅H₈O₄N groups"}, {"frequency_cm-1": 1381, "symmetry": "A", "relative_intensity": 1, "raman_active": true, "kinetic_energy": "H 65%, C 33%", "motion": "bends C₅H₈O₄N groups"}, {"frequency_cm-1": 1410, "symmetry": "A", "relative_intensity": 37, "raman_active": true, "kinetic_energy": "C 48%, O 29%, H 23%", "motion": "stretches C–O symmetrically"}, {"frequency_cm-1": 1413, "symmetry": "A", "relative_intensity": 16, "raman_active": true, "kinetic_energy": "C 56%, O 28%, H 15%", "motion": "stretches C–O"}, {"frequency_cm-1": 1428, "symmetry": "A", "relative_intensity": 6, "raman_active": true, "kinetic_energy": "C 43%, H 35%, O 21%"}, {"frequency_cm-1": 1430, "symmetry": "A", "relative_intensity": 6, "raman_active": true, "kinetic_energy": "H 75%, C 18%", "motion": "bends C₅H₈O₄N groups"}, {"frequency_cm-1": 1438, "symmetry": "A", "relative_intensity": 7, "raman_active": true, "kinetic_energy": "C 53%, O 25%, H 21%", "motion": "stretches C–O symmetrically"}, {"frequency_cm-1": 1458, "symmetry": "A", "relative_intensity": 1, "raman_active": true, "kinetic_energy": "H 76%, C 18%", "motion": "bends C₅H₈O₄N groups"}, {"frequency_cm-1": 1468, "symmetry": "A", "relative_intensity": 4, "raman_active": true, "kinetic_energy": "H 86%", "motion": "bends C₅H₈O₄N groups"}, {"frequency_cm-1": 1477, "symmetry": "A", "relative_intensity": 2, "raman_active": true, "kinetic_energy": "H 91%", "motion": "bends C₅H₈O₄N groups"}, {"frequency_cm-1": 1527, "symmetry": "A", "relative_intensity": 18, "raman_active": true, "kinetic_energy": "H 68%, C 17%", "motion": "bends C₅H₈O₄N groups"}, {"frequency_cm-1": 1565, "symmetry": "A", "relative_intensity": 54, "raman_active": true, "kinetic_energy": "C 58%, O 21%, H 19%", "motion": "stretches C–O antisymmetrically"}, {"frequency_cm-1": 1595, "symmetry": "A", "relative_intensity": 23, "raman_active": true, "kinetic_energy": "H 46%, C 35%"}, {"frequency_cm-1": 1611, "symmetry": "A", "relative_intensity": 17, "raman_active": true, "kinetic_energy": "H 65%, C 19%", "motion": "bends C₅H₈O₄N groups"}, {"frequency_cm-1": 1628, "symmetry": "A", "relative_intensity": 11, "raman_active": true, "kinetic_energy": "C 45%, H 35%, O 18%", "motion": "stretches C–O antisymmetrically"}, {"frequency_cm-1": 1640, "symmetry": "A", "relative_intensity": 25, "raman_active": true, "kinetic_energy": "H 44%, C 39%, O 16%"}, {"frequency_cm-1": 1661, "symmetry": "A", "relative_intensity": 37, "raman_active": true, "kinetic_energy": "C 58%, O 25%, H 17%", "motion": "stretches C–O antisymmetrically"}, {"frequency_cm-1": 1676, "symmetry": "A", "relative_intensity": 4, "raman_active": true, "kinetic_energy": "H 87%", "motion": "bends C₅H₈O₄N groups"}, {"frequency_cm-1": 1686, "symmetry": "A", "relative_intensity": 1, "raman_active": true, "kinetic_energy": "H 94%", "motion": "bends C₅H₈O₄N groups"}, {"frequency_cm-1": 1697, "symmetry": "A", "relative_intensity": 6, "raman_active": true, "kinetic_energy": "H 94%", "motion": "bends C₅H₈O₄N groups"}, {"frequency_cm-1": 2878, "symmetry": "A", "relative_intensity": 92, "raman_active": true, "kinetic_energy": "H 92%", "motion": "stretches N–H"}, {"frequency_cm-1": 2949, "symmetry": "A", "relative_intensity": 100, "raman_active": true, "kinetic_energy": "H 92%", "motion": "stretches N–H"}, {"frequency_cm-1": 3004, "symmetry": "A", "relative_intensity": 0, "raman_active": true, "kinetic_energy": "H 95%", "motion": "stretches C–H symmetrically"}, {"frequency_cm-1": 3019, "symmetry": "A", "relative_intensity": 56, "raman_active": true, "kinetic_energy": "H 93%", "motion": "stretches N–H"}, {"frequency_cm-1": 3029, "symmetry": "A", "relative_intensity": 0, "raman_active": true, "kinetic_energy": "H 95%", "motion": "stretches C–H symmetrically"}, {"frequency_cm-1": 3036, "symmetry": "A", "relative_intensity": 0, "raman_active": true, "kinetic_energy": "H 93%", "motion": "stretches C–H"}, {"frequency_cm-1": 3043, "symmetry": "A", "relative_intensity": 0, "raman_active": true, "kinetic_energy": "H 92%", "motion": "stretches C–H"}, {"frequency_cm-1": 3047, "symmetry": "A", "relative_intensity": 1, "raman_active": true, "kinetic_energy": "H 95%", "motion": "stretches C–H symmetrically"}, {"frequency_cm-1": 3054, "symmetry": "A", "relative_intensity": 0, "raman_active": true, "kinetic_energy": "H 93%", "motion": "stretches C–H"}, {"frequency_cm-1": 3070, "symmetry": "A", "relative_intensity": 0, "raman_active": true, "kinetic_energy": "H 92%", "motion": "stretches C–H"}, {"frequency_cm-1": 3074, "symmetry": "A", "relative_intensity": 0, "raman_active": true, "kinetic_energy": "H 91%", "motion": "stretches C–H antisymmetrically"}, {"frequency_cm-1": 3092, "symmetry": "A", "relative_intensity": 0, "raman_active": true, "kinetic_energy": "H 91%", "motion": "stretches C–H antisymmetrically"}, {"frequency_cm-1": 3100, "symmetry": "A", "relative_intensity": 0, "raman_active": true, "kinetic_energy": "H 91%", "motion": "stretches C–H antisymmetrically"}, {"frequency_cm-1": 3176, "symmetry": "A", "relative_intensity": 20, "raman_active": true, "kinetic_energy": "H 95%", "motion": "stretches N–H"}, {"frequency_cm-1": 3196, "symmetry": "A", "relative_intensity": 35, "raman_active": true, "kinetic_energy": "H 93%", "motion": "stretches N–H"}, {"frequency_cm-1": 3223, "symmetry": "A", "relative_intensity": 62, "raman_active": true, "kinetic_energy": "H 91%", "motion": "stretches N–H antisymmetrically"}]}, "ground_state": {"method": "r²SCAN+rVV10", "program": "dft", "energy_above_hull_meV_per_atom": 85, "magnetic_order": "none"}, "notes_on_the_results": {"notes": ["The second strongest line, at 2878 cm⁻¹, is 92% as strong as the strongest, so a small error could make them change places.", "The Born charges, as means over directions and each element's atoms, are 1.17 for Li, 0.69 for C, −1.42 for O, −0.85 for N and 0.24 for H. A line's dipole needn't follow from the mean Born charges, since their principal values run from −0.62 to 2.88 for C, from −2.51 to −0.64 for O, from −1.09 to −0.54 for N and from −0.15 to 1.46 for H."]}, "run_times": {"this_property": ["r²SCAN+rVV10 finite-difference Γ-point phonons with their ground state (38 atoms, 32 k-points): 17 min on 16 vCPUs (Intel Xeon).", "r²SCAN DFPT permittivity and Born charges with their ground state (38 atoms, 32 k-points, further k-points of its own for the field's response): 27 s on 16 vCPUs (Intel Xeon).", "Together these used 4.6 vCPU-hours."]}}